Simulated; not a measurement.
{"formula": "CdB3O3(OH)5·H2O", "space_group": "P-1", "property": "orbital make-up of the electronic states", "method": {"name": "r²SCAN+rVV10, with Löwdin's projections of the states", "program": "our DFT code", "known_error": "In our tests on 61 crystals, our DFT code and VASP agreed within 0.05 eV on a centre and 1 point on a share nine times in ten, but another choice of orbitals often changes a share by 10 to 60% of itself, and typically moves a centre by 0.1 eV, or by 0.3 for an early metal's d and 0.7 for a metal's p."}, "notes": ["Our DFT code projects the states on free atoms' orbitals, made orthogonal by Löwdin's method, and our own script averages over energy, so counts and shares are approximate.", "A shell's centre is the mean energy of the middle 80% of its filled states, over all its element's atoms, and its marks are the means around their 10% and 90% points. Its count includes its share of the bonds, so a formally empty shell has one too.", "What a shell has below the lowest energy that is counted, as in the 2s bands of N, O and F, is left out, so its count can be short.", "In our tests against measurement (in arXiv:1505.05245 and arXiv:2007.11150), r²SCAN put the d states of Zn and Cd 1.6 to 3.2 eV too high.", "Energies are from the valence-band top, and states are counted down to −12 eV, or −17 for Cd 4d. A shell may have gaps between its marks, so its centre is a mean and needn't be a level. Weight in a distant band can pull a mark far out, and the centre too.", "The shares of the highest filled and the lowest empty state are means over any states that are degenerate with them. Those within 0.3 eV can differ, since a flatter band nearby can outweigh that state.", "The remaining notes are on the crystal's structure and ground state.", "The gap in r²SCAN+rVV10 is typically 20 to 30% too narrow, by our tests."], "caution": "Some of these results are doubtful; see the notes after them.", "values": {"filled_shells": {"Cd 4d": {"electrons_per_atom": 10.0, "centre_eV": -5.58, "lower_mark_eV": -6.4, "upper_mark_eV": -3.8}, "H 1s": {"electrons_per_atom": 0.4, "centre_eV": -6.5, "lower_mark_eV": -8.2, "upper_mark_eV": -3.3}, "B 2p": {"electrons_per_atom": 1.1, "centre_eV": -5.18, "lower_mark_eV": -7.4, "upper_mark_eV": -2.3}, "O 2p": {"electrons_per_atom": 5.0, "centre_eV": -3.17, "lower_mark_eV": -7.4, "upper_mark_eV": -0.5}}, "shares_within_0.3_eV_of_the_valence_band_top_percent": {"O 2p": 95, "Cd 4d": 2, "B 2p": 1, "the rest": 2}, "shares_within_0.3_eV_of_the_conduction_band_bottom_percent": {"H 1s": 21, "O 2p": 7, "B 2p": 1, "the rest": 71}, "shares_of_the_highest_filled_state_percent": {"O 2p": 95, "Cd 4d": 3, "B 2p": 1, "the rest": 2}, "shares_of_the_lowest_empty_state_percent": {"H 1s": 22, "O 2p": 5, "the rest": 72}}, "structure": {"cell": {"a": 6.404, "b": 6.517, "c": 8.103, "alpha": 86.79, "beta": 89.78, "gamma": 77.15}, "sites": [["Cd", "2i", 0.2448, 0.4865, 0.1266], ["H", "2i", 0.0582, 0.3377, 0.3981], ["H", "2i", 0.061, 0.8578, 0.2846], ["H", "2i", 0.1521, 0.0385, 0.0864], ["H", "2i", 0.2228, 0.4614, 0.4717], ["H", "2i", 0.2629, 0.7663, 0.561], ["H", "2i", 0.3311, 0.0826, 0.3979], ["H", "2i", 0.368, 0.8254, 0.8435], ["B", "2i", 0.1712, 0.211, 0.8694], ["B", "2i", 0.305, 0.5446, 0.7629], ["B", "2i", 0.4915, 0.1799, 0.696], ["O", "2i", 0.0434, 0.8264, 0.1709], ["O", "2i", 0.1565, 0.4406, 0.8525], ["O", "2i", 0.1938, 0.6635, 0.6178], ["O", "2i", 0.21, 0.3524, 0.3952], ["O", "2i", 0.2164, 0.1527, 0.0429], ["O", "2i", 0.3314, 0.0932, 0.7589], ["O", "2i", 0.3411, 0.9311, 0.3925], ["O", "2i", 0.3899, 0.6755, 0.8778], ["O", "2i", 0.495, 0.3867, 0.7122]], "relaxed_in": "r²SCAN+rVV10", "starting_structure": "a guess, made by putting other elements into another crystal's structure, and relaxing or resizing it with learned potentials"}, "ground_state": {"method": "r²SCAN+rVV10", "program": "our DFT code", "energy_above_hull_meV_per_atom": 1, "magnetic_order": "none"}, "notes_on_the_results": {"notes": ["The rest of the states lies in shells that aren't named, such as most elements' outer s, or in no orbital, as between the atoms. At the conduction-band bottom it is so large that the named shells are a poor description. Most metals' empty p shells aren't projected on, so their neighbours' counts and shares take in part of that weight."]}, "run_times": {"this_property": ["Our DFT code, r²SCAN+rVV10 single point with density of states (40 atoms, 48 k-points, 567-point k-mesh for the density of states): 76 s on 16 vCPUs (Intel Xeon)."]}}